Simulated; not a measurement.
{"property": "adsorption energy", "adsorbate": "SiMe2(NMe2)2", "adsorbate_name": "bis(dimethylamino)dimethylsilane", "adsorbate_formula": "C6H18N2Si", "surface": "bare MgO(100)", "series": ["Adsorption of SiMe2(NMe2)2 on bare oxides, changing the oxide"], "definition": "The energy of the slab with one adsorbate, less those of the relaxed clean slab and the free adsorbate, so that a negative one means binding. It has no zero-point, thermal or spin–orbit term.", "method": "Plane-wave PAW DFT, with a dipole correction and Gaussian smearing of 0.01 eV, extrapolated to none. r²SCAN+rVV10 relaxed the slabs at a cutoff of 570 eV with the Γ point. rev-vdW-DF2, RPBE-D3, HSE06-D3 and ωB97M-V are self-consistent single points on those structures, at 510 eV (570 for ωB97M-V). D3 is the dftd3 library's, with zero damping for RPBE and Becke–Johnson damping for HSE06. The free adsorbate is in a box, at Γ, relaxed from a conformer that the learned potential OrbMol chose. The DFT code's cutoffs are the middle of a smooth edge, and its single points have its search for lower electronic states. The slab's runs have no spin, and that with the adsorbate was tested for a magnetic state.", "slab": "The slab was cut from the bulk crystal, with 3 planes, of which the lowest is held. Its back is bare and relaxed. Its cell has 48 Mg and 48 O, and one adsorbate on one side, which is 0.71 per nm².", "search": "The learned potential PET-MAD with D3 and another learned potential proposed poses from 240 starts and 48 further moves. DFT took a few steps in 10 trials, and went on to relax 3. The search was for the whole molecule, and didn't look for its reactions, whose products may lie much lower. Starts were put in contact, so a barrier may lie between the gas and a structure here.", "known_errors": "Against 25 measured energies of small molecules on bare MgO, TiO₂ and ZnO, r²SCAN+rVV10 passed our check. It missed them by 0.12 eV on average (20% of their mean), always binding too strongly, and changes between like cases by 0.08 eV (23%). The other methods' errors in the energies were 9% in rev-vdW-DF2, 17% in RPBE-D3, 24% in HSE06-D3 and 19% in ωB97M-V. None of those adsorbates had Si, so this case counts as unchecked. In 76 adsorptions of molecules on silicon and, less often, its oxide and nitride, mostly weak ones, the mean differences from our values corrected to CCSD(T) were 8% (0.05 eV) for r²SCAN+rVV10, 10% for rev-vdW-DF2, 12% for ωB97M-V, 15% for RPBE-D3 and 17% for HSE06-D3. In 70 random cases, two searches that were at least as thorough as this one differed by over 0.05 eV in five (by up to 1.2 eV, or about 50%), and in a sixth only one of them found a minimum with the molecule whole. So a lower structure is missed in a few per cent or more. In 25 cases, 1.3 to 2 times the area moved the energy by 0.02 eV on average (1%), and 0.19 at most. In 27 cases on nine crystalline faces, a slab half as thick again moved it by 0.01 eV on average (1%) and 0.08 at most, but on rutile TiO₂(110) the thickness moved it by up to 0.3 eV (12%).", "adsorption_energy_eV": {"r²SCAN+rVV10": -0.97, "rev-vdW-DF2": -0.72, "RPBE-D3": -1.31, "HSE06-D3": -1.26, "ωB97M-V": -1.08}, "agreement": "The 5 functionals agree on the sign. They span 0.59 eV, or 61% of r²SCAN+rVV10's value.", "log10_of_the_desorption_rate_per_s": {"about": "Only an estimate, which takes the binding energy for the barrier. Its prefactor of 1e16 per second is assumed, and could be off by two or three powers of ten. Each 0.1 eV of error in the energy is about another, and r²SCAN+rVV10 mostly binds too strongly, so the true rate is probably higher, and may lie outside the range. A reaction may come first.", "150 °C": {"r²SCAN+rVV10": 4, "range_over_the_functionals": [0, 7]}, "300 °C": {"r²SCAN+rVV10": 7, "range_over_the_functionals": [4, 10]}}, "in_r²SCAN+rVV10": {"geometry": {"about": "A bond here is a distance within 0.4 Å of the sum of two covalent radii, or 0.3 Å with H.", "binding": "2 of its N are each bonded to 1 Mg of the surface.", "bonds_to_the_surface": {"adsorbate N (which had bonds to 2 C and 1 Si) to surface Mg (which had bonds to 5 O)": {"ang": [2.45, 2.47], "bond_index_ICOBI": [0.09, 0.09]}}, "height_of_its_lowest_N_over_the_outermost_Mg_and_O_ang": 2.57, "its_most_changed_bonds_free_and_adsorbed_ang": {"Si–N": [[1.724, 1.776], [1.724, 1.776]], "C–N": [[1.445, 1.475], [1.445, 1.475], [1.448, 1.476], [1.448, 1.475]], "Si–C": [[1.871, 1.86], [1.871, 1.878]]}, "largest_move_in_the_slab_but_for_H_ang": {"Mg": 0.14}, "shortest_distance_to_its_periodic_images_ang": 4.77}, "parts_of_the_energy_eV": {"straining_the_slab": 0.2, "straining_the_adsorbate": 0.55, "between_its_periodic_images_without_the_slab": 0.0, "joining_the_two_in_those_shapes": -1.72}, "rVV10's_term_within_the_whole_eV": -0.6, "bader_charges_e": {"net_on_the_adsorbate's_atoms": -0.1, "at_its_closest_bonds_before_and_after": {"adsorbate N (which had bonds to 2 C and 1 Si)": [-1.53, -1.5], "surface Mg (which had bonds to 5 O)": [1.74, 1.75]}}, "dipole_of_the_free_adsorbate_debye": 0.06, "shift_of_the_vacuum_level_on_adsorption_eV": -0.66, "other_relaxed_structures": [{"binding": "1 of its N is bonded to 1 Mg of the surface.", "closest_bonds": ["adsorbate N (which had bonds to 2 C and 1 Si) to surface Mg (which had bonds to 5 O), 2.43 Å"], "energy_from_the_same_zero_eV": -0.85}, {"binding": "Its N is near enough to the surface's Mg for a long or partial bond.", "closest_bonds": ["adsorbate N (which had bonds to 2 C and 1 Si) to surface Mg (which had bonds to 5 O), 2.62 Å"], "energy_from_the_same_zero_eV": -0.84}], "structure": {"about": "In Å, from the slab's nearest atom, with z along the outward normal.", "cell_ang": [[11.866, 0.0, 0.0], [0.0, 11.866, 0.0], [0.0, 0.0, 25.0]], "adsorbate": ["Si -1.99 2.96 3.32", "C -1.47 2.96 5.13", "H -1.90 3.83 5.65", "H -1.85 2.07 5.64", "H -0.39 2.99 5.28", "C -3.85 2.92 3.29", "H -4.22 2.02 3.78", "H -4.26 2.95 2.28", "H -4.25 3.77 3.84", "C 0.10 1.27 2.86", "N -1.32 1.50 2.56", "C -2.06 0.30 2.99", "H 0.71 2.11 2.51", "H 0.29 1.13 3.93", "H 0.43 0.38 2.33", "H -1.59 -0.58 2.55", "H -3.09 0.33 2.63", "H -2.05 0.16 4.08", "C 0.01 4.79 2.92", "N -1.39 4.46 2.58", "C -2.22 5.61 3.00", "H 0.68 3.99 2.61", "H 0.14 4.96 4.00", "H 0.29 5.69 2.37", "H -3.24 5.51 2.63", "H -1.80 6.52 2.56", "H -2.23 5.74 4.09"], "nearest_atoms_of_the_slab": ["O 0.00 0.00 0.00", "O 0.00 5.97 0.00", "Mg -1.48 1.51 0.11", "Mg -1.49 4.47 0.11", "O -3.00 2.99 0.02", "O -2.99 0.01 0.00", "O -2.99 5.97 0.00", "O 0.02 2.99 0.01", "Mg 1.48 1.50 -0.05", "Mg -1.49 -1.46 -0.06", "Mg -4.46 1.50 -0.06", "Mg -1.49 7.44 -0.06", "Mg -4.46 4.47 -0.06", "O -5.94 2.99 0.01", "Mg 1.48 4.47 -0.05", "Mg 1.48 -1.47 -0.05", "Mg 1.48 7.44 -0.05", "O 2.96 0.02 0.01", "O 2.97 2.99 0.01", "Mg -4.46 -1.46 -0.04", "Mg -4.46 7.44 -0.04", "O 2.96 5.96 0.01", "O -2.97 8.92 0.01", "O -5.94 5.95 0.01", "O -0.01 -2.94 0.01", "O -5.94 0.02 0.01"]}}, "orbital_levels_from_the_vacuum_eV": {"about": "A thin slab's edges differ from a thick crystal's, and may be those of either face. An empty level within 1.2 eV of the vacuum is left out.", "r²SCAN+rVV10": {"clean_slab_over_the_whole_zone": {"highest_filled": -5.45, "lowest_empty": -1.36}, "free_adsorbate": {"highest_filled": -4.92}, "with_the_adsorbate_on_the_mesh": {"highest_filled": -4.79, "shares_of_those_on_the_adsorbate": [0.0]}}, "HSE06": {"clean_slab_over_the_whole_zone": {"highest_filled": -6.1, "lowest_empty": -1.22}, "free_adsorbate": {"highest_filled": -5.62}, "with_the_adsorbate_on_the_mesh": {"highest_filled": -5.46, "shares_of_those_on_the_adsorbate": [0.0]}}}, "runs_below": "They are those on the slab with its adsorbate, and any that ran out of memory. The references' had like inputs, and are left out with their warnings. The first steps were stopped after six on purpose, which the DFT code can call a failure.", "run_times": ["relaxations with a learned potential, and not DFT (123 atoms): 47 s on one shared H100.", "search for poses with the learned potential PET-MAD-S 1.6.0 and D3 (123 atoms): 1,913 s on 16 vCPUs (AMD EPYC).", "r²SCAN+rVV10 first steps from several poses in the DFT code, 3 runs (123 atoms): 145 to 540 s each on 8 vCPUs (AMD EPYC).", "r²SCAN+rVV10 relaxation, 3 runs (123 atoms): 27 to 445 s each on 8 vCPUs (AMD EPYC, Intel Xeon).", "r²SCAN+rVV10 single point, 3 runs (123 atoms): 177 to 304 s each on 8 vCPUs (Intel Xeon).", "rev-vdW-DF2 and RPBE single points (123 atoms): 154 s on 8 vCPUs (Intel Xeon).", "HSE06 single point (123 atoms): 351 s on 8 vCPUs (AMD EPYC).", "ωB97M-V single point (123 atoms): 2,452 s on 8 vCPUs (Intel Xeon)."]}